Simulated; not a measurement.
{"material": "amorphous SiO₂/largely crystalline HfO₂ with an oxide layer of Ta, at 10.9×10¹⁴ cations/cm²", "family": "thinner and thicker dipole layers between amorphous silica and largely crystalline hafnia", "design": {"dopant": "Ta", "codopant": null, "share": 50, "cations": 12}, "added_cations_1e14_per_cm2": {"Ta": 10.88}, "method": "Learned potentials made this structure. NEP89 quenched the two films, and PET-MAD relaxed them, and then, with every mass set to 25 u, melted the middle of the stack at 5000 K, held it at 3200 K for 4.5 ps, cooled it to 1400 K in 9 ps and then to 100 K, and relaxed it. r²SCAN at 500 eV (PAW, Γ point, dipole correction) then relaxed it for up to 12 steps, towards 0.12 eV/Å. Atoms tagged 0 stayed where the potentials put them, and those tagged 2 moved as one body. The undoped stacks' and crystalline oxides' values were calculated beforehand in the DFT code, with the same PAW files. A threshold shift is the vacuum step of a blank, which is the same stack with a layer of HfO₂, less this stack's. The blank's layer has as many cations as this one. What HSE06 adds to the blank is taken from a blank with eight. No cell was tested for whether bonds still join the silica to the hafnia.", "check_against_measurements": "At this dose the method failed its check. With La, Al and Y, mean shifts from the blank were 0.37 V off, where predicting no shift gives 0.29, though the three came out in the measured order. From the stack with no layer, which wasn't the check's zero, they were 0.20 V off. The measured values were interpolated or scaled from other doses, and the other elements and quantities are unchecked at this one. Measured with Ta alone, in other stacks: about +0.1 V from a cap of unknown dose (Sato et al., VLSI Symposium 2008).", "limits": "There is no silicon channel, gate metal or fixed charge, and the layer was put at the interface by hand. The potentials have no explicit long-range electrostatics. PET-MAD's energies favour large dipoles more than r²SCAN's do, so it probably exaggerates differences between layers. The slab's free faces can set its gap. The melt's height is fixed by an assumed volume for each oxide, which the added thickness mostly repeats.", "note": "This is one small glass. Its step scatters from glass to glass by 0.6 to 1.2 V, depending on the layer, so only the mean of many is a prediction. A state's shares are as the DFT code divides it among the atoms, and another division would give other shares.", "zero_of_the_shifts": "The blank only adds HfO₂ to HfO₂, which should shift nothing, yet its vacuum step lies 0.41 ± 0.05 V from that of the stack with no layer, for an unknown cause. So the zero of these shifts is unsure by about that much, and those from the blank were mostly more negative than the measured ones. This layer's mean shift is negative from the blank and positive from the stack with no layer, so the calculation doesn't show which way it moves a threshold.", "threshold_shift_of_all_cells_V": {"mean": -0.365, "standard_error": 0.061, "cells": 128, "mean_from_the_stack_with_no_layer": 0.045}, "r2SCAN": {"vacuum_step_hafnia_less_silica_eV": -0.973, "slab_gap_eV": 3.418, "highest_filled_state_shares": {"O": 0.96, "Si": 0.0, "Hf": 0.04, "Ta": 0.0}, "lowest_empty_state_shares": {"O": 0.37, "Si": 0.01, "Hf": 0.01, "Ta": 0.61}, "threshold_shift_V": -1.051, "largest_force_left_eV_per_angstrom": 0.101, "dopants": {"Ta": {"effective_coordination_number": 5.08, "oxygen_bond_angstrom": 1.944, "share_of_its_oxygens_on_Si": 0.3, "share_of_its_oxygens_on_Hf": 0.37}}, "Si_O_Si_bridges": 41, "oxygens_on_one_Si": 14, "O_O_bonds": 0}, "structure_from_the_learned_potentials": {"cell_angstrom": [10.5, 10.5, 31.0], "elements": "O Si Si Si O O O Si O O O O O O O Si O O Si Si O O Si O O Si O O Si O Si O Si O Si O O O Si O O O O O Si Si O O O Si O O O O Si O O Si O O O O O Si O Si O Si Si Si O O O O O Hf O Hf O O Hf Hf Hf Hf Hf O O O Hf O O O O Hf O Hf O O O O O O O O O O O O O Hf O Hf Hf O Hf Hf O O O O Hf Hf O O O Hf O O Hf O Hf Hf Hf O O O Hf O O O O Hf O O O O O Ta O O Ta O O O O O Ta O Ta O O O O O O O O O Ta Ta O O Ta O O O O Ta Ta Ta O Ta O O O Ta", "tags": "111010100110101011000100100011101000011111101111011010101000010100111010111121111111212121222221221212221222122122211111211122211122221122122121111111111111111111111111111111111111111111", "positions_angstrom": [[7.852, 6.606, 19.005], [5.765, 8.39, 9.868], [9.344, 6.98, 12.211], [6.634, 8.382, 7.266], [2.008, 3.882, 13.356], [3.826, 2.789, 8.581], [5.813, 9.336, 11.151], [9.465, 2.589, 8.033], [0.504, 2.255, 7.57], [6.376, 0.778, 12.851], [9.629, 6.679, 10.637], [0.215, 10.23, 7.527], [3.436, 7.489, 11.862], [9.564, 5.928, 5.846], [5.503, 1.392, 10.363], [0.152, 10.073, 5.892], [9.409, 7.284, 14.873], [5.38, 3.985, 10.671], [8.408, 1.641, 5.597], [4.251, 2.934, 7.041], [5.741, 6.997, 7.268], [0.202, 6.255, 12.829], [5.97, 5.375, 7.188], [7.142, 5.053, 6.125], [4.384, 9.692, 13.224], [5.689, 0.572, 5.859], [8.088, 7.968, 6.722], [10.138, 7.206, 8.157], [0.078, 1.69, 10.646], [0.732, 2.869, 11.505], [5.494, 5.393, 9.88], [8.391, 1.663, 7.232], [3.222, 7.275, 10.246], [6.766, 9.087, 8.708], [2.854, 0.858, 5.904], [1.548, 0.157, 5.232], [4.211, 0.313, 5.189], [1.231, 0.962, 9.743], [0.034, 7.603, 9.647], [6.203, 6.836, 10.259], [3.891, 5.841, 9.778], [7.904, 0.092, 10.793], [1.648, 7.415, 9.876], [4.683, 4.481, 6.742], [9.251, 9.797, 11.22], [9.689, 8.524, 15.873], [1.955, 8.968, 13.479], [9.436, 2.281, 9.64], [3.076, 2.492, 5.979], [3.559, 6.244, 15.393], [10.128, 0.563, 11.727], [6.43, 4.784, 8.624], [10.034, 9.12, 9.968], [9.149, 4.119, 7.637], [3.449, 8.362, 13.244], [2.651, 0.53, 7.515], [4.175, 8.353, 9.459], [9.586, 7.378, 6.623], [9.504, 0.503, 5.198], [8.792, 3.213, 5.198], [6.974, 1.133, 5.008], [3.299, 2.666, 11.195], [6.045, 9.573, 6.353], [4.51, 2.688, 10.135], [5.433, 1.809, 6.895], [8.686, 4.574, 6.143], [9.133, 8.612, 12.335], [6.378, 0.348, 11.275], [2.14, 2.619, 12.293], [1.196, 0.878, 8.148], [6.928, 4.266, 14.706], [10.424, 8.464, 5.726], [8.407, 2.6, 22.348], [4.749, 10.407, 21.827], [0.97, 10.322, 18.924], [4.064, 4.428, 18.34], [10.077, 1.346, 24.177], [3.053, 3.259, 21.44], [4.39, 7.875, 22.08], [5.962, 4.633, 17.202], [4.866, 1.038, 19.871], [10.145, 1.64, 21.873], [10.155, 9.008, 21.855], [6.777, 9.911, 21.938], [6.577, 5.125, 25.565], [1.326, 2.639, 22.341], [4.828, 9.077, 25.93], [4.817, 2.782, 22.35], [4.828, 7.709, 24.459], [2.449, 3.535, 19.237], [3.072, 3.875, 23.979], [6.576, 6.593, 24.171], [10.08, 3.875, 23.982], [10.076, 5.124, 25.568], [3.074, 1.346, 24.174], [1.313, 8.489, 18.556], [4.824, 3.828, 25.93], [1.329, 9.074, 25.931], [2.56, 8.022, 20.207], [10.076, 6.594, 24.175], [6.618, 1.163, 20.901], [1.329, 3.827, 25.942], [1.326, 1.017, 25.992], [8.326, 1.02, 25.991], [5.575, 8.087, 17.841], [8.323, 6.272, 25.989], [6.584, 3.873, 23.982], [4.828, 1.018, 25.984], [4.92, 3.156, 19.881], [4.827, 2.459, 24.458], [6.584, 9.122, 23.976], [1.74, 1.641, 18.743], [1.326, 7.709, 24.457], [1.325, 6.27, 25.989], [8.327, 7.711, 24.457], [1.222, 6.373, 20.836], [3.463, 0.883, 17.982], [2.919, 1.314, 20.553], [6.668, 8.404, 20.641], [1.319, 7.802, 22.364], [10.077, 10.371, 25.562], [2.978, 9.442, 21.872], [10.254, 8.029, 20.146], [1.207, 6.307, 18.751], [3.078, 6.595, 24.175], [6.579, 10.374, 25.561], [10.079, 9.123, 23.975], [8.793, 10.499, 21.822], [6.652, 3.273, 21.533], [8.418, 7.87, 22.327], [1.326, 2.462, 24.466], [8.329, 2.463, 24.464], [3.076, 10.37, 25.561], [8.332, 3.829, 25.941], [6.997, 5.336, 21.479], [8.295, 9.214, 16.386], [3.076, 5.123, 25.566], [6.58, 1.345, 24.172], [5.941, 0.44, 18.07], [4.828, 6.271, 25.992], [8.33, 9.077, 25.932], [4.837, 7.733, 20.097], [3.076, 9.122, 23.974], [4.329, 4.994, 14.692], [0.801, 1.772, 14.909], [4.013, 7.572, 14.554], [3.99, 3.19, 16.788], [4.373, 9.767, 17.33], [3.677, 6.032, 16.981], [9.574, 4.179, 14.392], [9.835, 2.644, 15.733], [9.873, 4.492, 18.823], [7.649, 3.316, 19.762], [2.202, 1.139, 12.94], [3.304, 0.159, 15.446], [8.396, 0.909, 18.197], [7.393, 0.38, 16.693], [8.477, 3.276, 16.966], [1.695, 0.098, 14.488], [2.829, 8.707, 17.278], [8.457, 5.842, 16.759], [5.198, 5.972, 19.214], [10.394, 2.077, 19.982], [9.826, 5.684, 21.218], [4.322, 9.562, 19.412], [0.535, 4.655, 16.227], [1.973, 6.256, 14.963], [0.268, 9.641, 15.401], [10.269, 5.707, 17.552], [5.25, 3.503, 15.426], [6.528, 6.824, 15.61], [2.684, 5.198, 21.281], [8.986, 2.688, 18.699], [5.698, 9.852, 15.786], [0.254, 2.23, 17.417], [6.245, 1.703, 15.642], [8.065, 6.252, 12.894], [5.127, 0.586, 14.288], [0.808, 5.083, 14.13], [8.217, 6.545, 20.88], [10.366, 7.779, 17.202], [6.528, 6.415, 17.585], [8.709, 1.189, 15.456], [1.043, 10.444, 21.942], [4.43, 2.338, 14.091], [7.886, 5.862, 14.784]]}, "structure_after_r2SCAN": {"cell_angstrom": [10.5, 10.5, 31.0], "elements": "O Si Si Si O O O Si O O O O O O O Si O O Si Si O O Si O O Si O O Si O Si O Si O Si O O O Si O O O O O Si Si O O O Si O O O O Si O O Si O O O O O Si O Si O Si Si Si O O O O O Hf O Hf O O Hf Hf Hf Hf Hf O O O Hf O O O O Hf O Hf O O O O O O O O O O O O O Hf O Hf Hf O Hf Hf O O O O Hf Hf O O O Hf O O Hf O Hf Hf Hf O O O Hf O O O O Hf O O O O O Ta O O Ta O O O O O Ta O Ta O O O O O O O O O Ta Ta O O Ta O O O O Ta Ta Ta O Ta O O O Ta", "tags": "111010100110101011000100100011101000011111101111011010101000010100111010111121111111212121222221221212221222122122211111211122211122221122122121111111111111111111111111111111111111111111", "positions_angstrom": [[7.79, 6.742, 18.914], [5.77, 8.4, 9.873], [9.29, 7.044, 12.185], [6.634, 8.382, 7.266], [1.968, 3.975, 13.315], [3.826, 2.789, 8.581], [5.836, 9.343, 11.158], [9.465, 2.589, 8.033], [0.504, 2.255, 7.57], [6.348, 0.825, 12.84], [9.594, 6.733, 10.617], [0.215, 10.23, 7.527], [3.407, 7.539, 11.84], [9.564, 5.928, 5.846], [5.45, 1.399, 10.373], [0.152, 10.073, 5.892], [9.322, 7.393, 14.801], [5.387, 4.001, 10.667], [8.408, 1.641, 5.597], [4.251, 2.934, 7.041], [5.741, 6.997, 7.268], [0.151, 6.336, 12.803], [5.97, 5.375, 7.188], [7.142, 5.053, 6.125], [4.286, 9.81, 13.135], [5.689, 0.572, 5.859], [8.088, 7.968, 6.722], [10.138, 7.206, 8.157], [0.07, 1.716, 10.634], [0.694, 2.938, 11.455], [5.491, 5.408, 9.879], [8.391, 1.663, 7.232], [3.213, 7.303, 10.228], [6.766, 9.087, 8.708], [2.854, 0.858, 5.904], [1.548, 0.157, 5.232], [4.211, 0.313, 5.189], [1.227, 0.976, 9.743], [0.023, 7.641, 9.638], [6.2, 6.846, 10.261], [3.89, 5.864, 9.773], [7.885, 0.152, 10.772], [1.639, 7.447, 9.855], [4.683, 4.481, 6.742], [9.227, 9.846, 11.193], [9.588, 8.63, 15.801], [1.867, 9.055, 13.383], [9.419, 2.278, 9.63], [3.076, 2.492, 5.979], [3.48, 6.369, 15.328], [10.115, 0.598, 11.724], [6.43, 4.784, 8.624], [10.025, 9.163, 9.952], [9.149, 4.119, 7.637], [3.373, 8.468, 13.181], [2.651, 0.53, 7.515], [4.183, 8.374, 9.451], [9.586, 7.378, 6.623], [9.504, 0.503, 5.198], [8.792, 3.213, 5.198], [6.974, 1.133, 5.008], [3.264, 2.777, 11.159], [6.045, 9.573, 6.353], [4.496, 2.718, 10.132], [5.433, 1.809, 6.895], [8.686, 4.574, 6.143], [9.079, 8.67, 12.305], [6.359, 0.373, 11.271], [2.103, 2.721, 12.248], [1.196, 0.878, 8.148], [6.834, 4.349, 14.628], [10.424, 8.464, 5.726], [8.31, 2.773, 22.266], [4.66, 10.56, 21.746], [0.886, 10.466, 18.834], [3.975, 4.562, 18.272], [9.973, 1.541, 24.099], [2.95, 3.42, 21.358], [4.293, 8.047, 22.022], [5.875, 4.752, 17.128], [4.78, 1.181, 19.789], [10.045, 1.808, 21.797], [10.051, 9.176, 21.777], [6.68, 10.046, 21.857], [6.473, 5.32, 25.488], [1.226, 2.82, 22.254], [4.725, 9.272, 25.852], [4.715, 2.958, 22.26], [4.725, 7.904, 24.382], [2.352, 3.67, 19.169], [2.969, 4.069, 23.902], [6.473, 6.788, 24.093], [9.977, 4.069, 23.905], [9.973, 5.318, 25.49], [2.971, 1.54, 24.096], [1.198, 8.633, 18.485], [4.72, 4.022, 25.852], [1.226, 9.268, 25.854], [2.47, 8.186, 20.129], [9.972, 6.788, 24.097], [6.52, 1.31, 20.831], [1.225, 4.022, 25.864], [1.222, 1.211, 25.914], [8.223, 1.215, 25.913], [5.487, 8.209, 17.758], [8.22, 6.466, 25.911], [6.48, 4.067, 23.904], [4.724, 1.213, 25.906], [4.838, 3.287, 19.784], [4.724, 2.654, 24.381], [6.481, 9.317, 23.898], [1.653, 1.781, 18.666], [1.222, 7.903, 24.379], [1.222, 6.465, 25.911], [8.224, 7.905, 24.38], [1.132, 6.533, 20.772], [3.375, 1.002, 17.907], [2.83, 1.451, 20.476], [6.565, 8.517, 20.568], [1.216, 7.975, 22.286], [9.973, 10.565, 25.485], [2.874, 9.632, 21.801], [10.176, 8.203, 20.063], [1.117, 6.441, 18.696], [2.975, 6.789, 24.097], [6.476, 10.568, 25.484], [9.975, 9.318, 23.898], [8.689, 10.665, 21.744], [6.561, 3.412, 21.441], [8.314, 8.046, 22.249], [1.222, 2.656, 24.388], [8.225, 2.658, 24.386], [2.972, 10.565, 25.483], [8.228, 4.023, 25.863], [6.914, 5.481, 21.37], [8.195, 9.315, 16.315], [2.972, 5.317, 25.488], [6.477, 1.539, 24.094], [5.865, 0.559, 18.007], [4.725, 6.465, 25.914], [8.227, 9.272, 25.855], [4.713, 7.856, 20.046], [2.972, 9.317, 23.897], [4.24, 5.116, 14.626], [0.66, 1.854, 14.772], [3.934, 7.704, 14.509], [3.881, 3.326, 16.721], [4.285, 9.873, 17.275], [3.59, 6.159, 16.917], [9.496, 4.303, 14.347], [9.73, 2.734, 15.648], [9.79, 4.599, 18.732], [7.551, 3.427, 19.661], [2.163, 1.235, 12.874], [3.192, 0.272, 15.357], [8.344, 1.006, 18.118], [7.306, 0.492, 16.636], [8.363, 3.361, 16.878], [1.596, 0.189, 14.389], [2.74, 8.828, 17.222], [8.386, 5.93, 16.681], [5.116, 6.107, 19.138], [10.305, 2.206, 19.899], [9.731, 5.864, 21.127], [4.268, 9.692, 19.34], [0.48, 4.755, 16.165], [1.892, 6.388, 14.908], [0.177, 9.738, 15.334], [10.206, 5.824, 17.48], [5.154, 3.614, 15.361], [6.445, 6.902, 15.539], [2.627, 5.372, 21.167], [8.898, 2.803, 18.615], [5.596, 9.962, 15.717], [0.169, 2.341, 17.314], [6.127, 1.82, 15.62], [8.003, 6.311, 12.84], [5.038, 0.68, 14.227], [0.759, 5.165, 14.099], [8.11, 6.719, 20.792], [10.274, 7.898, 17.132], [6.437, 6.536, 17.513], [8.591, 1.289, 15.363], [0.937, 10.615, 21.862], [4.369, 2.444, 14.011], [7.815, 5.929, 14.73]]}, "run_times": ["melt and quench of 2 cells with the learned potential PET-MAD, 64 runs (186 atoms): 2,757 to 5,511 s each on 4 vCPUs (AMD EPYC, Intel Xeon).", "r²SCAN relaxation, 128 runs (186 atoms): 140 to 1,916 s each on 16 vCPUs (AMD EPYC, Intel Xeon).", "HSE06 single point, 4 runs (186 atoms): 699 to 1,373 s each on 16 vCPUs (AMD EPYC, Intel Xeon)."]}